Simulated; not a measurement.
{"formula": "Bi2InS4I", "space_group": "C2/m", "property": "refractive index and optical absorption", "method": {"name": "r²SCAN+rVV10 by independent particles, moved to HSE06's gap, without excitons, local fields, phonons or spin–orbit coupling", "program": "dft", "known_error": "In our tests on 54 crystals with direct gaps over 1.2 eV, it missed the refractive index measured below the gap by 3% on average, while Abbe numbers were about a quarter too high, and absorption near the edge was often only half the measured."}, "notes": ["Local fields would lower the index and the absorption most for light polarised perpendicular to its layers. In our tests on four layered semiconductors, that index less the one within the layers was 0.2 to 0.6 too high, so a large birefringence may be half the real one, and a small one many times too small or of the wrong sign. If p, d or f levels of Bi and I form a band edge, spin–orbit coupling mixes them, which can brighten a weak or forbidden transition, though not one that parity forbids, and can shrink the spread between polarisations.", "The onsets share the error of HSE06's gap. In our tests on 56 compounds of Tl, Pb or Bi, HSE06 without spin–orbit coupling missed the measured gap by 0.5 eV on average, and was usually too wide.", "Coordinates of k are in the reciprocal axes of the conventional cell.", "The remaining notes are on the crystal's structure and ground state.", "Without spin–orbit coupling, the gap in r²SCAN+rVV10 of a compound of Pb, Bi or Po can be far wider than the real one, as it is in PbTe and Bi₂Te₃.", "With spin–orbit coupling a gap in r²SCAN+rVV10 is usually too narrow, so it needn't be nearer the real one than the gap without."], "caution": "Some of these results are doubtful; see the notes after them.", "values": {"refractive_index_at_long_wavelengths": 3.02, "electronic_permittivity": 9.13, "refractive_index_at_589_nm": 3.43, "refractive_index_at_589_nm_by_polarisation": {"at 19° from c": 3.24, "at 44° from a": 3.51, "along b": 3.54}, "birefringence_at_long_wavelengths": 0.258, "birefringence_at_589_nm": 0.302, "abbe_number": null, "onset_of_direct_absorption_at_1_per_μm_eV": 2.37, "onset_above_band_gap_eV": 0.34, "onset_of_direct_absorption_at_10_per_μm_eV": 2.9, "direct_absorption_at_589_nm_per_μm": 0, "efficiency_of_an_ideal_solar_cell_0.5_μm_thick_by_direct_absorption_percent": 13.6}, "structure": {"cell": {"a": 12.6, "b": 3.937, "c": 9.457, "beta": 115.49}, "sites": [["Bi", "4i", 0.2117, 0, 0.764], ["In", "2a", 0, 0, 0], ["S", "4i", 0.1624, 0, 0.2837], ["S", "4i", 0.3806, 0, 0.0592], ["I", "2d", 0, 0.5, 0.5]], "relaxed_in": "r²SCAN+rVV10", "starting_structure": "a calculated one, made by putting other elements into a structure from the Materials Project or the Crystallography Open Database and relaxing it with the learned potential PET-OMat"}, "ground_state": {"method": "r²SCAN+rVV10", "program": "dft", "energy_above_hull_meV_per_atom": 13, "magnetic_order": "none"}, "notes_on_the_results": {"notes": ["Every transition is moved up by 0.42 eV, which makes the least direct gap 2.14 eV, as in HSE06. The band gap in HSE06 is 2.04 eV, and without phonons nothing is absorbed between the two.", "The transition across r²SCAN+rVV10's least direct gap, at a point near k = (0.4, 0, −0.4), is weak: its Kane energy 2|p|²/m is 0.06 eV, as a mean over polarisations. The first transition at that point whose mean Kane energy is 1 eV or more lies 1.11 eV higher.", "Some polarisation reaches 1 per μm at 2.24 eV, and at 2.60 eV all of them do, a spread of 0.36 eV. The first polarisation lies at 24° from a and the last at 48° from a, 71° apart.", "Up to 9 eV, the mean ε₂, smoothed by 0.1 eV, has peaks of 20 at 4.0 eV and 5.2 at 7.8 eV.", "The mean index rises by 0.4430 from 656 to 486 nm, for an Abbe number of 5.5, which doesn't count, since the crystal absorbs at or near those wavelengths.", "Sunlight (AM1.5G) offers 13.8 mA/cm² above the band gap of 2.04 eV, of which a film 500 nm thick on a mirror, with no reflection at its front, absorbs 8.6 by direct transitions. With only the radiative loss of a perfect absorber with that gap, a film's efficiency would be 13.6%.", "Spin–orbit coupling, which is left out, narrows the least direct gap by 0.49 eV, and may move the onsets by as much. The absorption at 589 nm could then be much stronger. A solar cell's efficiency could be far from this one."]}, "run_times": {"this_property": ["HSE06 single point with band energies, 2 runs (8 atoms, 54 k-points): 13 s (bands at 1 k-point) and 27 s (bands at 8 k-points) on 16 vCPUs.", "r²SCAN+rVV10 single point with independent-particle optics (8 atoms, 108 k-points, 81 bands, k·p interpolation between the k-points): 52 s on 4 vCPUs (Intel Xeon).", "r²SCAN+rVV10 single point with independent-particle optics (8 atoms, 108 k-points, 1 k-point for the optics, 15 empty bands): 32 s on 4 vCPUs (Intel Xeon).", "Together these used 16 vCPU-minutes."]}}